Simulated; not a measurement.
{"formula": "KNaSiF6", "space_group": "Pnma", "property": "refractive index and optical absorption", "method": {"name": "r²SCAN by independent particles, moved to HSE06's gap, without excitons, local fields, phonons or spin–orbit coupling", "program": "dft", "known_error": "In our tests on 54 crystals with direct gaps over 1.2 eV, it missed the refractive index measured below the gap by 3% on average, while Abbe numbers were about a quarter too high, and absorption near the edge was often only half the measured."}, "notes": ["The onsets rest on HSE06's gap, which is too narrow in such halides, and leave out excitons, which lower a real edge and so take back part of that error. In our tests on five, that gap lay from 1.5 eV under the measured edge of absorption to 0.3 above it.", "The remaining notes are on the crystal's structure and ground state.", "The gap of a halide in r²SCAN is typically 25 to 35% too narrow, by our tests."], "structure": {"cell": {"a": 9.34, "b": 5.397, "c": 9.606}, "sites": [["K", "4c", 0.0216, 0.25, 0.1744], ["Na", "4c", 0.3754, 0.25, 0.9486], ["Si", "4c", 0.2298, 0.25, 0.5781], ["F", "4c", 0.1096, 0.25, 0.4424], ["F", "4c", 0.3479, 0.25, 0.7112], ["F", "8d", 0.1307, 0.0269, 0.654], ["F", "8d", 0.1754, 0.5273, -0.0056]], "relaxed_in": "r²SCAN", "starting_structure": "a measured one from the Crystallography Open Database"}, "values": {"refractive_index_at_long_wavelengths": 1.35, "electronic_permittivity": 1.82, "refractive_index_at_589_nm": 1.35, "birefringence_at_long_wavelengths": 0.001, "birefringence_at_589_nm": 0.001, "abbe_number": 140, "onset_of_direct_absorption_at_1_per_μm_eV": 10.35, "onset_above_band_gap_eV": 0.73, "onset_of_direct_absorption_at_10_per_μm_eV": 10.72, "direct_absorption_at_589_nm_per_μm": 0, "efficiency_of_an_ideal_solar_cell_0.5_μm_thick_by_direct_absorption_percent": 0.0}, "ground_state": {"method": "r²SCAN", "program": "dft", "energy_above_hull_meV_per_atom": 6, "magnetic_order": "none"}, "notes_on_the_results": {"notes": ["Every transition is moved up by 1.38 eV, which makes the least direct gap 9.63 eV, as in HSE06. That is also its band gap.", "The transition across r²SCAN's least direct gap, at Γ, is forbidden or nearly so: its Kane energy 2|p|²/m is under 0.01 eV. The first transition at that point whose mean Kane energy is 1 eV or more lies 0.74 eV higher.", "Direct absorption that is under 1 per μm, but can still matter in a thick piece, begins at the least direct gap of 9.63 eV.", "The polarisations' onsets lie close together: their spread, from where one reaches 1 per μm to where all do, is 0.02 eV.", "Up to 17 eV, the mean ε₂, smoothed, has peaks of 0.95 at 14.3 eV and 1.1 at 15.1 eV."]}, "run_times": {"this_property": ["HSE06 single point with band energies (36 atoms, 12 k-points, bands at 5 k-points): 53 s on 16 vCPUs (AMD EPYC).", "r²SCAN single point with independent-particle optics, 2 runs (36 atoms, 54 k-points): 22 s (1 k-point for the optics, 85 empty bands) and 5.3 min (127 empty bands) on 16 vCPUs (AMD EPYC).", "Together these used 1.8 vCPU-hours."]}}